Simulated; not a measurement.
{"formula": "Y3Ru4Ga4", "space_group": "I-43m", "property": "plasma frequency and Fermi velocity", "method": {"name": "r²SCAN", "program": "The DFT code and BoltzTraP2 26.3.1", "known_error": "In our tests on 28 metals, its plasma frequencies missed the measured ones by 13% in the median and were mostly too high, most of all in the magnets Fe and FeSn, at 1.7 and 2.6 times the measured."}, "notes": ["BoltzTraP2 interpolated the bands from 104 irreducible k-points. The sums over the Fermi surface are at 300 K, without spin–orbit coupling. The plasma frequency is Drude's, unscreened. All electrons are taken to have one mean free path λ, which isn't calculated. Correlations that make electrons heavier are left out."], "structure": {"cell": {"a": 7.544}, "sites": [["Y", "6b", 0, 0.5, 0.5], ["Ru", "8c", 0.1263, 0.1263, 0.1263], ["Ga", "8c", 0.3077, 0.3077, 0.3077]], "relaxed_in": "r²SCAN", "starting_structure": "a calculated one from the Alexandria database"}, "values": {"plasma_frequency_eV": 2.47, "rms_fermi_velocity_1e5_m_per_s": 2.58, "resistivity_times_mean_free_path_1e-16_ohm_m2": 21.7}, "ground_state": {"method": "r²SCAN", "program": "dft", "energy_above_hull_meV_per_atom": 73, "magnetic_order": "none"}, "notes_on_the_results": {"notes": ["On their own k-mesh, these sums have 0.69 states per eV and atom at the Fermi level."]}, "run_times": {"this_property": ["r²SCAN single point with band energies, 2 runs (11 atoms, 6×6×6 k-mesh): 14 s (bands at 20 k-points) and 20 s (bands at 47 k-points) on 4 vCPUs (AMD EPYC).", "r²SCAN single point with band energies, 3 runs (11 atoms, 6×6×6 k-mesh): from 11 s (bands at 104 k-points) to 30 s (bands at 320 k-points) on 16 vCPUs (AMD EPYC), summing to 64 s.", "BoltzTraP2, band interpolation and Boltzmann transport, 3 runs (11 atoms): from 2 s (6 bands, 20 irreducible k-points) to 3 s (8 bands, 104 irreducible k-points) on 4 vCPUs (AMD EPYC), summing to 8 s.", "Together these used 20 vCPU-minutes."]}}